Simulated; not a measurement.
{"formula": "TlMgPuCl6", "space_group": "P-31c", "property": "refractive index and optical absorption", "method": {"name": "r²SCAN+rVV10 by independent particles, moved to HSE06's gap, without excitons, local fields, phonons or spin–orbit coupling", "program": "dft", "known_error": "We have no test on magnets, and in our tests on 54 other crystals with direct gaps over 1.2 eV, it missed the refractive index measured below the gap by 3% on average."}, "notes": ["Spin–orbit coupling, which is left out, splits a partly filled f shell, and may change the gap and this spectrum markedly.", "The onsets share the error of HSE06's gap. We have no test on such magnets, and in our tests on four magnetic dioxides of actinides HSE06 missed the measured gap by 0.3 eV on average.", "The remaining notes are on the crystal's structure and ground state.", "A partly filled 5f shell has several states in r²SCAN, and a calculation can end in one that is up to 0.1 eV per atom above the lowest, with another gap and another ranking of the magnetic orders.", "r²SCAN puts the filled 5f levels of plutonium too high and the empty ones too low, so the real gap may be much wider than r²SCAN's, as it was by 1.5 to 2 eV in our tests of three dioxides.", "With spin–orbit coupling a gap in r²SCAN+rVV10 is usually too narrow, so it needn't be nearer the real one than the gap without.", "r²SCAN+rVV10 can choose the wrong magnetic order, or give one to a crystal that really has none."], "caution": "Some of these results are doubtful; see the notes after them.", "values": {"refractive_index_at_long_wavelengths": 1.7, "electronic_permittivity": 2.89, "refractive_index_at_589_nm": 1.72, "refractive_index_at_589_nm_by_polarisation": {"across c": 1.73, "along c": 1.71}, "birefringence_at_long_wavelengths": 0.024, "birefringence_at_589_nm": 0.026, "abbe_number": 46, "onset_of_direct_absorption_at_1_per_μm_eV": 3.98, "onset_above_band_gap_eV": 0.38, "onset_of_direct_absorption_at_10_per_μm_eV": 6.18, "direct_absorption_at_589_nm_per_μm": 0, "efficiency_of_an_ideal_solar_cell_0.5_μm_thick_by_direct_absorption_percent": 0.2}, "structure": {"cell": {"a": 6.877, "c": 13.159}, "sites": [["Tl", "2b", 0, 0, 0], ["Mg", "2c", "1/3", "2/3", 0.25], ["Pu", "2d", "2/3", "1/3", 0.25], ["Cl", "12i", 0.0238, 0.3852, 0.1387]], "relaxed_in": "r²SCAN+rVV10", "starting_structure": "a calculated one from the Alexandria database"}, "ground_state": {"method": "r²SCAN+rVV10", "program": "dft", "energy_above_hull_meV_per_atom": 63, "magnetic_order": "ferromagnetic", "kind_of_order_is_decided_in_this_method": false}, "notes_on_the_results": {"notes": ["Every transition is moved up by 2.51 eV, which makes the least direct gap 3.60 eV, as in HSE06. That is also its band gap.", "The transition across r²SCAN+rVV10's least direct gap, at M, is forbidden or nearly so: its Kane energy 2|p|²/m is under 0.01 eV. No transition at that point up to 3.0 eV higher has a mean Kane energy of 1 eV.", "Direct absorption that is under 1 per μm, but can still matter in a thick piece, begins at the least direct gap of 3.60 eV.", "Some polarisation reaches 1 per μm at 3.80 eV, but from 4.02 to 5.36 eV none does, and only at 5.49 eV do they all. By axis, it is first reached at 3.95 eV across c and 5.44 eV along c. In between, the strongest absorption falls back to 0.00 per μm, at 4.78 eV.", "Up to 11 eV, the mean ε₂, smoothed by 0.1 eV, has peaks of 0.96 at 6.4 eV, 0.97 at 6.9 eV and 4.5 at 9.1 eV.", "The shift exceeds the gap that it corrects, so the strength of the absorption near the edge is uncertain. Where that absorption is strong, the index is uncertain too, even at long wavelengths. In a magnet one shift for all transitions is crude, and those within an ion's own shell, which colour many such crystals, are missing. Its magnetic order, with its orbitals, has less symmetry than the given structure, and so adds to any difference between polarisations. Domains, or warmth, would average that part out. With Tl and Pu, spin–orbit coupling could lower the edge by anything from almost nothing to about 1.2 eV, and no value from this spectrum is corrected for that. If p, d or f levels of Tl and Pu form a band edge, spin–orbit coupling mixes them, which can brighten a weak or forbidden transition, though not one that parity forbids, and can shrink the spread between polarisations. r²SCAN+rVV10 misplaces the f levels of Pu, so the transitions from or to them are unreliable.", "The order of its spins splits polarisations that the given structure makes alike, so the spread of the onsets is unsure, and the birefringence may owe something to that order.", "A weaker band lies below the main absorption, and the onset at 1 per μm may be either's.", "The remaining notes are on the crystal's structure and ground state.", "The ground state's moments on plutonium are the spins alone, without the orbital moments that spin–orbit coupling brings. The real moments on plutonium, and their order, may be quite different, or they may vanish.", "The magnetic order is undecided, since the lowest states are too close to rank with confidence.", "A distortion to a lower symmetry strains the crystal by up to 0.2% and shifts atoms by up to 0.02 Å, which is averaged out in the structure that is given."]}, "run_times": {"this_property": ["HSE06 single point with band energies (18 atoms, 18 k-points, bands at 5 k-points, spin-polarised): 13 min on 16 vCPUs (Intel Xeon).", "HSE06 single point with band energies (18 atoms, 18 k-points, bands at 5 k-points, spin-polarised): 9.5 min on 32 vCPUs (Intel Xeon).", "PBEsol+U single point, 2 runs (18 atoms, 9 k-points, spin-polarised): 28 to 50 s each on 4 vCPUs (Intel Xeon).", "PBEsol+U search for the lowest filling of the orbitals (18 atoms, 9 k-points, spin-polarised, light settings): 2.1 min on 4 vCPUs (Intel Xeon).", "r²SCAN+rVV10 single point with independent-particle optics, 2 runs (18 atoms, 75 k-points, spin-polarised): 3.6 min (1 k-point for the optics, 53 empty bands) and 26 min (119 empty bands, k·p interpolation between the k-points) on 16 vCPUs (Intel Xeon).", "Together these used 17 vCPU-hours."]}}